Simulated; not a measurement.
{"formula": "Na2LiRhO4", "space_group": "P2/m", "property": "relaxed structure and formation energy", "method": {"name": "r²SCAN", "program": "dft", "known_error": "On oxides and halides in our tests, it missed measured formation enthalpies by 0.07 eV per atom and volumes by 1% on average. Its competing phases and elements may have used any of our builds. Put on one zero, their energies agreed within 0.13 meV per atom in nine of ten, but about one magnetic run in fifty ended in another state."}, "notes": ["A learned potential took the relaxation's first steps, and DFT finished it. No distortion of lower symmetry was looked for, except any that an order of spins or orbitals brings, so the crystal may be unstable against one.", "The hull is built from a list of measured and predicted phases of these elements, in the same method. Most of those were relaxed by a learned potential and then loosely by DFT, which in a few left the potential's cell as it was.", "In our tests the cohesive energies of 22 transition metals missed by 0.4 eV per atom on average, and a compound carries its elements' errors in proportion.", "A label such as Na1 counts that element's sites, in the structure's order.", "The formation energy is relative to bcc Na, bcc Li, fcc Rh and O₂ molecules.", "Our list of phases has no other structure of this formula, so none was compared.", "Its gap is called direct or indirect in the zone of the magnetic cell, which is twice as large as the crystal's primitive cell and folds its bands.", "The calculation leaves out spin–orbit coupling, which is strong on Rh, and can change or remove the moments, and with them the order and any gap.", "r²SCAN can choose the wrong magnetic order, or give one to a crystal that really has none."], "caution": "Some of these results are doubtful; see the notes after them.", "structure": {"cell": {"a": 5.17, "b": 3.086, "c": 5.486, "beta": 107.86}, "sites": [["Na", "1a", 0, 0, 0], ["Na", "1e", 0.5, 0.5, 0], ["Li", "1f", 0, 0.5, 0.5], ["Rh", "1g", 0.5, 0, 0.5], ["O", "2m", 0.2666, 0, 0.7051], ["O", "2n", 0.2786, 0.5, 0.2975]], "relaxed_in": "r²SCAN", "before_relaxation": {"source": "a calculated one from the Alexandria database", "space_group": "P2/m", "cell": {"a": 5.267, "b": 3.142, "c": 5.572, "beta": 107.99}, "sites": [["Na", "1a", 0, 0, 0], ["Na", "1e", 0.5, 0.5, 0], ["Li", "1f", 0, 0.5, 0.5], ["Rh", "1g", 0.5, 0, 0.5], ["O", "2m", 0.2656, 0, 0.705], ["O", "2n", 0.2796, 0.5, 0.2976]]}}, "values": {"formation_energy_eV_per_atom": -1.472, "energy_above_hull_meV_per_atom": 0, "cohesive_energy_eV_per_atom": 4.04, "band_gap_eV": 0.98, "gap_is_direct": false, "least_direct_gap_eV": 1.07, "density_g_per_cm3": 4.38, "volume_Å3_per_atom": 10.42, "magnetic_order": "antiferromagnetic", "kind_of_order_is_decided_in_this_method": true, "net_moment_μB_per_formula_unit": 0.0, "dimensions_of_bonding": 3, "is_polar": false, "nearest_neighbours_Å": {"Rh–O": 1.89, "Li–O": 2.07, "Na–O": 2.26}, "neighbours": {"Na1": "6 O (4 at 2.38 and 2 at 2.43 Å) [NaO₆ octahedron, angles 81 to 99°]", "Na2": "6 O (2 at 2.26 and 4 at 2.29 Å) [NaO₆ octahedron, angles 76 to 104°]", "Li": "6 O (2 at 2.07 and 4 at 2.14 Å) [LiO₆ octahedron, angles 81 to 99°]", "Rh": "6 O (2 at 1.89 and 4 at 2.04 Å) [RhO₆ octahedron, angles 81 to 99°]", "O1": "1 Rh at 1.89 Å, 2 Li at 2.14 Å and 3 Na (2 at 2.29 and 1 at 2.43 Å)", "O2": "2 Rh at 2.04 Å, 1 Li at 2.07 Å and 3 Na (1 at 2.26 and 2 at 2.38 Å)"}, "shortest_distances_of_other_pairs_Å": {"Na–Na": 3.01, "Li–Rh": 3.01, "Li–Li": 3.09, "Rh–Rh": 3.09, "Na–Li": 3.14, "Na–Rh": 3.14}, "lowest_mixture_of_other_formulas": [{"formula": "Na3RhO4", "space_group": "C2/m", "share_of_atoms": 0.667, "formation_energy_eV_per_atom": -1.4, "structure_is_from": "our own calculations"}, {"formula": "Li3RhO4", "space_group": "C2/m", "share_of_atoms": 0.333, "formation_energy_eV_per_atom": -1.613, "structure_is_from": "OQMD"}], "energy_above_that_mixture_meV_per_atom": -1}, "notes_on_the_results": {"notes": ["Through its 6 O, Na1 shares edges with 6 Na, 4 Li and 2 Rh, and corners with 6 Rh. Through its 6 O, Na2 shares edges with 6 Na, 2 Li and 4 Rh, and corners with 6 Li. Through its 6 O, Li shares edges with 6 Na, 2 Li and 4 Rh, and corners with 6 Na. Through its 6 O, Rh shares edges with 6 Na, 4 Li and 2 Rh, and corners with 6 Na.", "The relaxed crystal is itself among the listed phases, one from Alexandria.", "Without a U, the gap in r²SCAN of a compound with moments on an open d shell can be several times too narrow."]}, "run_times": {"relaxation_and_ground_state": ["The learned potential PET-MAD, first guess at the structure, which DFT may not use (8 atoms): 13 s on 4 vCPUs (AMD EPYC).", "r²SCAN single point, 11 runs (8 atoms): from 10 s (240 k-points, spin-polarised, light settings) to 37 s (420 k-points, spin-polarised) on 4 vCPUs (Intel Xeon), summing to 3.4 min.", "r²SCAN single point, 11 runs (spin-polarised): from 4 s (16 atoms, 120 k-points, light settings) to 23 s (32 atoms, 75 k-points, light settings) on 16 vCPUs, summing to 2.1 min.", "r²SCAN relaxation (8 atoms, 240 k-points, spin-polarised, 6 steps): 11 s on 16 vCPUs (Intel Xeon).", "r²SCAN single point with band energies, 3 runs (16 atoms, 216 k-points, spin-polarised): from 15 s (bands at 41 k-points) to 21 s (bands at 11 k-points) on 16 vCPUs (Intel Xeon), summing to 53 s.", "Together these used 64 vCPU-minutes."]}}